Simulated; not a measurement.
{"formula": "Cs2PrSmSe4", "space_group": "P2/m", "property": "refractive index and optical absorption", "method": {"name": "r²SCAN+rVV10 by independent particles, moved to HSE06's gap, without excitons, local fields, phonons or spin–orbit coupling", "program": "our DFT code", "known_error": "We have no test with 4f electrons held in the core, and in our tests on 54 other crystals with direct gaps over 1.2 eV, it missed the refractive index measured below the gap by 3% on average."}, "notes": ["The 4f electrons of Pr and Sm are held in the core, so every transition from or to them is missing, and the real crystal can absorb light below these onsets.", "The onsets share the error of HSE06's gap. In our tests on six semiconductors with 4f electrons in the core, HSE06's gap was narrower than the measured one, mostly an edge of absorption, by 0.35 eV on average and by up to 0.6.", "The remaining notes are on the crystal's structure and ground state.", "Pr and Sm are calculated as trivalent, with their 4f electrons held in the core, so those moments and levels are left out. Their PAW files are pslibrary's, regenerated with an added f projector that was set by agreement with VASP.", "Sm's empty 4f level may really lie below the conduction band, and narrow the gap.", "The gap in r²SCAN+rVV10 is usually too narrow, unless a real 4f level lies inside it."], "values": {"refractive_index_at_long_wavelengths": 2.29, "electronic_permittivity": 5.25, "refractive_index_at_589_nm": 2.45, "refractive_index_at_589_nm_by_polarisation": {"perpendicular to the ab plane": 2.37, "along b": 2.5, "along a": 2.5}, "birefringence_at_long_wavelengths": 0.092, "birefringence_at_589_nm": 0.132, "abbe_number": null, "onset_of_direct_absorption_at_1_per_μm_eV": 3.06, "onset_above_band_gap_eV": 0.51, "onset_of_direct_absorption_at_10_per_μm_eV": 3.2, "direct_absorption_at_589_nm_per_μm": 0, "efficiency_of_an_ideal_solar_cell_0.5_μm_thick_by_direct_absorption_percent": 3.4}, "structure": {"cell": {"a": 7.513, "b": 4.339, "c": 8.71, "beta": 106.69}, "sites": [["Cs", "1a", 0, 0, 0], ["Cs", "1e", 0.5, 0.5, 0], ["Pr", "1f", 0, 0.5, 0.5], ["Sm", "1g", 0.5, 0, 0.5], ["Se", "2m", 0.2356, 0, 0.6929], ["Se", "2n", 0.2745, 0.5, 0.3091]], "relaxed_in": "r²SCAN+rVV10", "starting_structure": "a calculated one from the Alexandria database"}, "ground_state": {"method": "r²SCAN+rVV10", "program": "our DFT code", "energy_above_hull_meV_per_atom": 3, "magnetic_order_without_4f_moments": "none"}, "notes_on_the_results": {"notes": ["Every transition is moved up by 0.48 eV, which makes the least direct gap 2.56 eV, as in HSE06. That is also its band gap, to within 0.02 eV.", "The transition across r²SCAN+rVV10's least direct gap, at Γ, is forbidden or nearly so: its Kane energy 2|p|²/m is under 0.01 eV. The first transition at that point whose mean Kane energy is 1 eV or more lies 0.54 eV higher.", "Direct absorption that is under 1 per μm, but can still matter in a thick piece, begins at the least direct gap of 2.56 eV.", "The polarisations' onsets lie close together: their spread, from where one reaches 1 per μm to where all do, is 0.02 eV.", "Up to 10 eV, the mean ε₂, smoothed by 0.1 eV, has peaks of 6.9 at 3.9 eV and 9.4 at 6.8 eV.", "The mean index rises by 0.1595 from 656 to 486 nm, for an Abbe number of 9.1, which doesn't count, since the crystal absorbs at or near those wavelengths.", "Sunlight (AM1.5G) offers 5.6 mA/cm² above the band gap of 2.55 eV, of which a film 500 nm thick on a mirror, with no reflection at its front, absorbs 1.7. With only the radiative loss of a perfect absorber with that gap, a film's efficiency would be 3.4%."]}, "run_times": {"this_property": ["Our DFT code, HSE06 single point with band energies (8 atoms, 48 k-points, bands at 3 k-points): 1.8 min on 16 vCPUs (Intel Xeon).", "Our DFT code, r²SCAN+rVV10 single point with independent-particle optics (8 atoms, 72 k-points, 36-point k-mesh for the optics, 109 bands, k·p interpolation between the k-points): 83 s on 4 vCPUs (Intel Xeon).", "Our DFT code, r²SCAN+rVV10 single point with independent-particle optics (8 atoms, 72 k-points, 1 k-point for the optics, 27 empty bands): 39 s on 4 vCPUs (Intel Xeon).", "Together these used 36 vCPU-minutes."]}}